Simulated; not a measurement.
{"formula": "Ta2VCr3", "space_group": "R-3m", "property": "barrier to an atom's migration", "of": {"atom": "Cr", "mechanism": "vacancy", "path": "the easiest"}, "method": {"name": "r²SCAN in a supercell, on paths from nudged elastic bands in the learned potential PET-OMat", "program": "The DFT code, with UPET 0.3.1 and ASE 3.30 for the paths", "known_error": "For vacancies in eight pure metals in our tests, plain r²SCAN missed measured barriers by 0.12 eV on average."}, "notes": ["The barrier is the least energy, above the lowest form of one isolated vacancy, at which the hops that were found join into an endless path. The energy to make the vacancy, its binding to other defects, and zero-point motion are left out.", "The potential's own figures and the size corrections come from structures that the learned potential PET-OMat relaxed and DFT didn't. The potential was trained on PBE.", "Only hops between Cr's own sites were tried, though in an alloy a path through another element's may be lower.", "Each energy has its own size correction, for the strain between the defect and its periodic copies, which the potential finds in a cell of 288 atoms.", "Within one search, any second potential only recalculates the energies, with no atom moved, and its figures aren't given here.", "The search follows a limited number of forms and hops, and can miss a lower path.", "Fixed settings of the search for hops, unless a run says otherwise: BFGS relaxes the defect's forms to 0.015 eV/Å or for 150 steps, whichever comes first. Each hop is first relaxed halfway along, in up to 5 of the roomiest ways past the atoms in between. Only hops that may bear on a barrier, and a few more, get a band, by one of those ways. Another way gets one only if its middle lies below that band's top, so a lower way can be missed. A band starts with 5 to 9 images between its ends, and has springs of 1 eV/Å² and the improved tangent. FIRE moves it to 0.3 eV/Å or for 25 steps, and then, with its top image climbing and looser limits for the others, to 0.04 eV/Å or for 80 steps. A band that passes a resting place is split there. A top image that hasn't settled is then moved on its own, by BFGS. A hop is given up if its ends relax to other places, if over 0.12 eV/Å is left on its top image, or if an atom jumps over 2.2 Å between images. In a larger cell BFGS relaxes each form and saddle to 0.01 eV/Å or for 110 steps, with a saddle kept from moving along its unstable mode, or along its band if none is found. It counts as lost there if its fastest atom's distance to one of its 4 nearest neighbours changes by over 0.3 Å. Any band still running 120 minutes into the search is stopped, and so is any relaxation at 180 minutes.", "Fixed settings of the denser bands in PET-OMat: up to 12 hops that still have no saddle, and may decide the easiest path or the barrier that was asked for, get such bands from two starts, and keep the lower. Those have 7 to 35 images between their ends, whatever number the run has set, and springs of 5 eV/Å². FIRE moves them whole for up to 250 steps, and only then do their top images climb, by BFGS. They are given up 220 minutes into the search, and in this potential the search's other two limits on time are 180 minutes longer than usual.", "Fixed settings of DFT's correction of a hop: it takes up to 10 quasi-Newton steps, which start from the potential's force constants and move no atom over 0.2 Å. They end once the next is predicted to change the energy by under 0.02 eV, or 0.06 after the last that is allowed, and that change is added. A saddle whose first forces reach 0.15 eV/Å (rms) is also tested by a step off it, if any step is left.", "The values leave out spin–orbit coupling.", "The remaining notes are on the crystal's structure and ground state.", "r²SCAN puts the magnetic metals Cr, Fe and Co too low in energy beside many of their compounds, so one that has been made can seem unstable, most of all where that element is among its competing phases."], "values": {"barrier_eV": 1.39, "path_crosses_the_crystal": "in the ab plane", "hops_calculated_in_DFT": [{"between": "two Cr sites", "length_Å": 2.44, "direction": "along a", "saddle_above_the_lowest_form_eV": 1.39}], "neighbours_of_the_moving_atom": {"at_the_limiting_saddle": "1 Cr at 2.12 Å and 1 V at 2.27 Å", "nearest_other_atom_there": "Ta at 2.60 Å", "nearest_Cr_there_had_they_not_moved": "2.04 Å", "nearest_Cr_when_it_is_on_its_lattice_site": "4 at 2.44 Å"}, "size_correction_in_the_barrier_eV": 0.01, "by_the_learned_potential_alone": {"barrier_eV": 1.25, "energies_along_the_limiting_hop_without_size_correction_eV": [0.0, 0.36, 0.95, 1.24, 0.94, 0.36, 0.0], "limiting_hop_bows_by_Å": 0.1}}, "structure": {"cell": {"a": 4.89, "c": 12.13}, "sites": [["Ta", "6c", 0, 0, 0.376], ["V", "3a", 0, 0, 0], ["Cr", "9d", 0.5, 0, 0.5]], "relaxed_in": "r²SCAN", "starting_structure": "a calculated one from the Alexandria database"}, "ground_state": {"method": "r²SCAN", "program": "dft", "energy_above_hull_meV_per_atom": 21, "magnetic_order": "none"}, "notes_on_the_results": {"notes": ["The supercell has 48 atoms and repeats every 9.8 Å, with the crystal's lattice held. The vacancy is neutral, since the crystal is a metal. PET-MAD was tried first, but didn't reach the saddle of a hop that might decide the barrier.", "On the potential's vacancy and saddle, r²SCAN found forces of 0.15 eV/Å (rms). Relaxing them in r²SCAN moved atoms by up to 0.13 Å. That took 1 step for the vacancy and 1 step for the saddle.", "Of 6 candidate hops, the potential has a finished band for 2. The search dropped 4 of the 6 beforehand, for lying over about 5 eV halfway or for sliding to another resting place. With no correction for the cell's size, it has the limiting hop's top at 1.24 eV. The lowest hop that this calculation left to the potential is one of 4.93 Å along ⟨−1 1 1⟩, with its top at 7.93 eV.", "No barrier is given for all three directions, since the search in the learned potential failed to reach the saddle of a hop that may decide the barrier, and a second search, in PET-OMat, gave no sound path either."]}, "run_times": {"this_property": ["The learned potential PET-MAD, relaxations and nudged elastic bands for a vacancy's hops, then single points of the smaller cell in PET-OMat (47 atoms, at least 1 path, minima and saddles relaxed again with 287 atoms): 17 min on 16 vCPUs (AMD EPYC).", "The learned potential PET-OMat, relaxations and nudged elastic bands for a vacancy's hops, then single points of the smaller cell in PET-MAD (47 atoms, at least 2 paths, minima and saddles relaxed again with 287 atoms): 26 min on 16 vCPUs (Intel Xeon).", "The learned potential PET-OMat, finite-difference Hessian to precondition DFT's steps, 2 runs (47 atoms): 34 to 36 s each on 4 vCPUs (AMD EPYC).", "r²SCAN single point, 5 runs (47 atoms, 108 k-points): 62 s to 3.3 min each on 16 vCPUs (Intel Xeon), summing to 11 min.", "Together these used 14 vCPU-hours."]}}